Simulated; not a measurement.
{"formula": "HfSe2", "space_group": "R-3m", "property": "phonon spectrum", "method": {"name": "harmonic phonons by finite displacements in r²SCAN+rVV10", "program": "The DFT code for the forces and phonopy 4.13 for the interpolation, with our own scripts for the force constants and sums", "known_error": "In our tests of r²SCAN on insulators without moments, the highest optical frequency at Γ, without any longitudinal shift, was typically 1.3% from the measured one (91 crystals) and the entropy at 298 K 1.2% (62), with nine in ten within about 6 and 4%, but one soft polar mode was 30% too low."}, "notes": ["The force constants are from frozen waves at 8 distinct wavevectors, on a superlattice that is at least 15 Å across.", "The LO–TO splitting is from Born charges and ε∞ found by perturbation theory with r²SCAN.", "The optical frequencies at Γ are without the shift of the longitudinal modes.", "The sums over the modes are given whether or not the crystal survives to each temperature, and leave out anharmonicity and thermal expansion.", "An instability between the calculated wavevectors could be missed, as could a weak one to a uniform strain.", "The Debye temperature is that of a Debye spectrum with the same mean frequency, and can lie far from the usual one, which rests on the sound waves.", "The dispersion's lines are in the reciprocal axes of the conventional cell, and run from Γ up to the wave that doubles the primitive cell. A point with * is interpolated, which is least sure for the lowest branches, and can make a real mode imaginary. At ζ = 0 the longitudinal modes have their shift for that direction.", "Wavevectors q are in the reciprocal axes of the conventional cell.", "The values leave out spin–orbit coupling.", "The remaining notes are on the crystal's structure and ground state.", "With spin–orbit coupling a gap in r²SCAN+rVV10 is usually too narrow, so it needn't be nearer the real one than the gap without."], "caution": "The crystal's structure or ground state is in some doubt; see the notes after the results.", "values": {"has_imaginary_modes": false, "highest_frequency_cm-1": 232, "optical_frequencies_at_gamma_cm-1": [105, 105, 152, 152, 202, 221], "highest_longitudinal_frequency_at_gamma_cm-1": 230, "frequencies_at_zone_boundary_cm-1": {"q = (0, 0, 3/2)": [13, 13, 37, 107, 107, 151, 151, 197, 232], "q = (0, 1/2, 1)": [53, 71, 117, 125, 149, 170, 174, 200, 214], "q = (1/2, 0, 1/2)": [55, 71, 117, 124, 151, 174, 175, 199, 211]}, "dispersion_cm-1": {"(ζ, 0, 0)": {"ζ = 0": [0, 0, 0, 105, 152, 152, 202, 208, 221], "ζ = 3/8*": [50, 66, 112, 123, 152, 172, 177, 194, 217], "ζ = 3/4": [40, 54, 89, 121, 150, 164, 191, 199, 208], "ζ = 9/8*": [34, 35, 55, 111, 150, 156, 173, 196, 222], "ζ = 3/2": [53, 71, 117, 125, 149, 170, 174, 200, 214]}, "(ζ, ζ, 0)": {"ζ = 0": [0, 0, 0, 105, 152, 152, 202, 208, 221], "ζ = 1/6*": [39, 66, 99, 135, 151, 167, 190, 194, 210], "ζ = 1/4": [51, 90, 117, 151, 157, 167, 190, 192, 205], "ζ = 1/3*": [52, 114, 115, 156, 159, 164, 196, 199, 199], "ζ = 1/2": [53, 71, 117, 125, 149, 170, 174, 200, 214]}, "(0, 0, ζ)": {"ζ = 0": [0, 0, 0, 105, 105, 152, 152, 202, 230], "ζ = 3/8*": [5, 5, 14, 105, 105, 152, 152, 201, 231], "ζ = 3/4*": [9, 9, 26, 106, 106, 152, 152, 199, 231], "ζ = 9/8*": [12, 12, 34, 106, 106, 152, 152, 198, 232], "ζ = 3/2": [13, 13, 37, 107, 107, 151, 151, 197, 232]}}, "density_of_states": {"bin_width_cm-1": 20, "percent_of_modes": [0, 3, 11, 6, 5, 10, 6, 16, 13, 18, 11, 1]}, "mean_frequency_cm-1": 140, "mean_frequency_by_element_cm-1": {"Hf": 107, "Se": 156}, "debye_temperature_of_the_mean_frequency_K": 268, "widest_gap_cm-1": 0, "zero_point_energy_meV_per_atom": 26.0, "vibrational_free_energy_meV_per_atom": {"50 K": 25, "100 K": 20, "200 K": -3, "298 K": -38, "600 K": -187, "1000 K": -444}, "vibrational_entropy_J_per_K_mol_atoms": {"50 K": 5.3, "100 K": 14.6, "200 K": 28.9, "298 K": 38.2, "600 K": 55.2, "1000 K": 67.9}, "isochoric_heat_capacity_J_per_K_mol_atoms": {"50 K": 8.9, "100 K": 17.7, "200 K": 22.7, "298 K": 23.9, "600 K": 24.7, "1000 K": 24.8}, "isochoric_specific_heat_at_298_K_J_per_g_K": 0.213, "mean_on_site_force_constant_N_per_m": {"Hf": 160, "Se": 123}, "rms_displacement_along_one_axis_at_298_K_Å": {"Hf": 0.103, "Se": 0.098}, "rms_displacement_along_one_axis_at_0_K_Å": {"Hf": 0.035, "Se": 0.041}, "rms_displacement_by_axis_at_298_K_Å": {"Hf": {"c": 0.132, "perpendicular to c": 0.085}, "Se": {"c": 0.108, "perpendicular to c": 0.092}}}, "structure": {"cell": {"a": 3.754, "c": 19.073}, "sites": [["Hf", "3a", 0, 0, 0], ["Se", "6c", 0, 0, 0.2517]], "relaxed_in": "r²SCAN+rVV10", "starting_structure": "a calculated one from the Alexandria database"}, "ground_state": {"method": "r²SCAN+rVV10", "program": "dft", "energy_above_hull_meV_per_atom": 9, "magnetic_order": "none"}, "notes_on_the_results": {"notes": ["The zone's boundary is listed only where a wave doubles the cell. The softest mode there has 55% of its kinetic energy on Hf and 45% on Se, and moves the atoms mostly perpendicular to c.", "The spectrum has no gap wider than 6 cm⁻¹.", "The remaining notes are on the crystal's structure and ground state.", "The crystal lies 9 meV per atom above another structure of this formula, one from the Materials Project in space group P-3m1.", "At its size, the gap in r²SCAN+rVV10 is typically 20 to 40% too narrow, by our tests, and can be under half the real one."]}, "run_times": {"this_property": ["r²SCAN+rVV10 single point, 5 runs (3 atoms, 864 k-points): 15 to 44 s each on 4 vCPUs (AMD EPYC), summing to 3.1 min.", "r²SCAN+rVV10 single point, 22 runs: from 17 s (6 atoms, 432 k-points) to 47 s (12 atoms, 216 k-points) on 16 vCPUs (AMD EPYC), summing to 12 min.", "r²SCAN DFPT permittivity and Born charges with their ground state (3 atoms, 196 k-points, 2,646-point k-mesh for the density and further k-points of its own for the field's response): 2.6 min on 4 vCPUs (AMD EPYC).", "phonopy, phonon spectrum and thermal properties from given force constants (3 atoms): 1 s on 4 vCPUs (Intel Xeon).", "phonopy, phonon density of states from given force constants (3 atoms): 1 s on 4 vCPUs (Intel Xeon).", "phonopy, phonon dispersion from given force constants (3 atoms): 1 s on 4 vCPUs (Intel Xeon).", "Together these used 3.5 vCPU-hours."]}}